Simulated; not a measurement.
{"formula": "Ca8IrIn2", "space_group": "C2/m", "property": "orbital make-up of the electronic states", "method": {"name": "r²SCAN, with Löwdin's projections of the states", "program": "our DFT code", "known_error": "In our tests on 61 crystals, our DFT code and VASP agreed within 0.05 eV on a centre and 1 point on a share nine times in ten, but another choice of orbitals often changes a share by 10 to 60% of itself, and typically moves a centre by 0.1 eV, or by 0.3 for an early metal's d and 0.7 for a metal's p."}, "notes": ["Our DFT code projects the states on free atoms' orbitals, made orthogonal by Löwdin's method, and our own script averages over energy, so counts and shares are approximate.", "A shell's centre is the mean energy of the middle 80% of its filled states, over all its element's atoms, and its marks are the means around their 10% and 90% points. Its count includes its share of the bonds, so a formally empty shell has one too.", "Energies are from the Fermi level, and states are counted down to −12 eV, or −17 for In 5s and In 5p. A shell may have gaps between its marks, so its centre is a mean and needn't be a level. Weight in a distant band can pull a mark far out, and the centre too.", "Densities of states are of both spins, and are converged to about 5%, except beside narrow peaks and in dips. Those at the Fermi level are averaged over about 0.1 eV, so beside a steep edge they take in its tail.", "The rest of the states lies in shells that aren't named, such as most elements' outer s, or in no orbital, as between the atoms. Most metals' empty p shells aren't projected on, so their neighbours' counts and shares take in part of that weight.", "The empty d shell of Ca is projected on for the shares, and not for the counts.", "The d shell of Ca is wide enough to take in part of the neighbours' states, so its weight at the Fermi level can be too high.", "These states are calculated without spin–orbit coupling, which would split In 5p and Ir 5d."], "values": {"filled_shells": {"Ir 5d": {"electrons_per_atom": 8.8, "centre_eV": -1.9, "lower_mark_eV": -2.2, "upper_mark_eV": -1.5}, "In 5s": {"electrons_per_atom": 1.7, "centre_eV": -5.2, "lower_mark_eV": -5.9, "upper_mark_eV": -2.6}, "In 5p": {"electrons_per_atom": 3.8, "centre_eV": -1.12, "lower_mark_eV": -2.3, "upper_mark_eV": -0.3}}, "states_at_the_fermi_level_per_eV_per_atom": 0.86, "mean_states_per_eV_per_atom_in_ranges_from_the_fermi_level": {"−1.5 to 0 eV": 0.6, "−0.3 to 0 eV": 0.73, "0 to 0.3 eV": 0.77, "0 to 1.5 eV": 0.69}, "shares_at_the_fermi_level_percent": {"Ca 3d": 55, "In 5p": 19, "Ir 5d": 2, "In 5s": 1, "the rest": 24}, "states_at_the_fermi_level_per_eV_per_atom_of_its_element": {"Ca 3d": 0.65, "Ir 5d": 0.17, "In 5s": 0.024, "In 5p": 0.9}}, "structure": {"cell": {"a": 18.532, "b": 5.435, "c": 7.21, "beta": 109.68}, "sites": [["Ca", "4i", 0.0946, 0, 0.4101], ["Ca", "4i", 0.1475, 0, 0.9459], ["Ca", "4i", 0.2922, 0, 0.7155], ["Ca", "4i", 0.4804, 0, 0.2046], ["Ir", "2a", 0, 0, 0], ["In", "4i", 0.3215, 0, 0.2991]], "relaxed_in": "r²SCAN", "starting_structure": "a calculated one from the Alexandria database"}, "ground_state": {"method": "r²SCAN", "program": "our DFT code", "energy_above_hull_meV_per_atom": 41, "magnetic_order": "none"}, "notes_on_the_results": {"notes": ["Within 1.5 eV of the Fermi level the density of states, per eV and atom and averaged over about 0.1 eV, is highest (1.21) at +1.35 eV. Within 1.5 eV of the Fermi level it is lowest (0.30) at +0.50 eV."]}, "run_times": {"this_property": ["Our DFT code, r²SCAN single point with density of states, 2 runs (11 atoms, 294 k-points, 1,690-point k-mesh for the density of states): 66 to 76 s each on 16 vCPUs (AMD EPYC).", "Of these, the runs added for the analysis of the shells (methods run: r²SCAN) used 18 vCPU-minutes.", "Of these, the runs added for the analysis of the Fermi level (methods run: r²SCAN) used 20 vCPU-minutes.", "A calculation may also rest on runs that weren't added for it."]}}